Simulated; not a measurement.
{"formula": "Ni5Ag3", "space_group": "Cmmm", "property": "electric field gradients and quadrupole couplings", "method": {"name": "r²SCAN", "program": "our DFT code", "known_error": "In our tests on 74 crystals, none a known magnet or with a U, 83 quadrupole couplings lay typically 10% from the measured ones, but small ones can be far off, and in four salts with nearly degenerate d orbitals Fe's Mössbauer splittings were mostly 1.6 to 3 times too large."}, "notes": ["The gradients are for atoms at rest. Vzz is the tensor's principal value of largest size. A coupling is the size of eQVzz/h, for the isotope's tabulated quadrupole moment Q (Stone, IAEA, INDC(NDS)-0833, 2021). A site's number counts its element's sites in the structure's order.", "The gradients are those of the magnetic state, whose order, uneven filling of the orbitals or slight distortion can give a site a gradient or an asymmetry that the structure's symmetry forbids. Where it makes a site's atoms differ, the largest is given. An NQR line leaves out the hyperfine field of that order, which would split it.", "The remaining notes are on the crystal's structure and ground state.", "r²SCAN can give a metal moments that are too large, or that the real one lacks, and can choose the wrong order."], "caution": "Some of these results are doubtful; see the notes after them.", "structure": {"cell": {"a": 7.454, "b": 7.579, "c": 3.68}, "sites": [["Ni", "2a", 0, 0, 0], ["Ni", "4e", 0.25, 0.25, 0], ["Ni", "4h", 0.2392, 0, 0.5], ["Ag", "2b", 0.5, 0, 0], ["Ag", "4j", 0, 0.2435, 0.5]], "relaxed_in": "r²SCAN", "starting_structure": "a guess, made by putting other elements into a known structure and scaling its cell"}, "values": {"sites": {"Ni1": {"Vzz_1e21_V_per_m2": 2.3, "asymmetry": 0.7, "Vzz_axis": "along a", "isotope": "61Ni", "quadrupole_coupling_size_MHz": 9.01, "highest_NQR_line_MHz": 4.86}, "Ni2": {"Vzz_1e21_V_per_m2": 3.66, "asymmetry": 0.36, "Vzz_axis": "at 78° to its shortest bond (to Ag)", "isotope": "61Ni", "quadrupole_coupling_size_MHz": 14.3, "highest_NQR_line_MHz": 7.32}, "Ni3": {"Vzz_1e21_V_per_m2": 3.05, "asymmetry": 0.04, "Vzz_axis": "along c", "isotope": "61Ni", "quadrupole_coupling_size_MHz": 11.9, "highest_NQR_line_MHz": 5.97}, "Ag1": {"Vzz_1e21_V_per_m2": 1.43, "asymmetry": 0.71}, "Ag2": {"Vzz_1e21_V_per_m2": -0.38, "asymmetry": 0.3}}}, "ground_state": {"method": "r²SCAN", "program": "our DFT code", "energy_above_hull_meV_per_atom": 317, "magnetic_order": "ferromagnetic"}, "notes_on_the_results": {"notes": ["By Löwdin's projections, Ni1's d orbitals hold 8.85 electrons, and dxy + dx²−y² − (dxz + dyz)/2 − dz² is +0.07, with z along the axis of Vzz; Ni2's d orbitals hold 8.92 electrons, and dxy + dx²−y² − (dxz + dyz)/2 − dz² is +0.12, with z along the axis of Vzz; Ni3's d orbitals hold 8.91 electrons, and dxy + dx²−y² − (dxz + dyz)/2 − dz² is +0.09, with z along the axis of Vzz. These counts move charge from anions to cations, so they compare only between sites with like neighbours, and to about 0.03 electron. A positive imbalance makes Vzz more positive, but uneven p orbitals, which aren't counted, often outweigh it.", "The gradient at Ni1, Ni2 and Ni3 is less sure than the known error says. In our repeats of gradients over 0.3 × 10²¹ V/m² that passed our other checks, our DFT code's and VASP's sizes differed by over a quarter at 17 of 48 sites of Ni and 12 of 44 of Ir, against 4% of all others.", "At Ag1 and Ag2, a coarser mesh of k-points may change the gradient by up to a quarter, or by 0.04 × 10²¹ V/m² where it is small."]}, "run_times": {"this_property": ["Our DFT code, r²SCAN single point with electric field gradients, 2 runs (8 atoms, spin-polarised): 78 s (1,728 k-points) and 4.0 min (3,630 k-points) on 16 vCPUs (Intel Xeon).", "Our DFT code, r²SCAN single point (8 atoms, 900 k-points, spin-polarised): 92 s on 16 vCPUs (Intel Xeon).", "Together these used 1.8 vCPU-hours."]}}